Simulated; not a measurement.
{"formula": "MgHg3Se4", "space_group": "I-42m", "property": "second-order optical susceptibility", "method": {"name": "r²SCAN perturbation theory to third order, for the electrons at low frequency with the ions held, on the structure from r²SCAN+rVV10", "program": "The DFT code, with our own scripts for the figures over directions", "known_error": "The error of these figures isn't known, since our tests against measurement counted no such run."}, "notes": ["The response has local fields but no excitons, and keeps r²SCAN's own gap, which is about 0.3 eV on its k-mesh, though a mesh can miss the band edges.", "A direction in square brackets is a lattice vector's.", "The values leave out spin–orbit coupling."], "caution": "The crystal's structure or ground state is in some doubt; see the notes after the results.", "structure": {"cell": {"a": 6.089, "c": 12.171}, "sites": [["Mg", "2a", 0, 0, 0], ["Hg", "2b", 0, 0, 0.5], ["Hg", "4d", 0, 0.5, 0.25], ["Se", "8i", 0.2431, 0.2431, 0.1218]], "relaxed_in": "r²SCAN+rVV10", "starting_structure": "a calculated one from the Alexandria database"}, "values": {"powder_d_pm_per_V": null, "largest_d_with_pump_and_harmonic_polarised_alike_pm_per_V": null}, "ground_state": {"method": "r²SCAN+rVV10", "program": "dft", "energy_above_hull_meV_per_atom": 36, "magnetic_order": "none"}, "notes_on_the_results": {"notes": ["This run failed a check, so its figures are only in these notes, as calculated, and aren't given as values. In r²SCAN+rVV10 the gap is only 0.30 eV, just under our limit of 0.3 eV, below which a response of third order may be far off. In r²SCAN+rVV10 the least direct gap is only 0.30 eV, under our limit of 0.7 eV, below which a response of third order depends strongly on the gap, and may not be converged.", "d = χ⁽²⁾/2 in pm/V, with x, y and z along a, b and c: d₁₄ = +160, and symmetry gives the rest.", "Kurtz and Perry's root mean square over orientations, as for a powder, is 135 pm/V. With the pump and its harmonic polarised alike, d reaches 185 pm/V, along [221].", "The electrons' refractive index at low frequency is 3.074 for light polarised across c and 3.047 along it. Miller's ratio, the powder's d over the cube of the mean susceptibility of 8.39, is 0.229 pm/V. The run bounds its own numerical error at 0.05 pm/V in an entry of d.", "The remaining notes are on the crystal's structure and ground state.", "In r²SCAN+rVV10, a gap as narrow as this crystal's is often half the real one, or less."]}, "run_times": {"this_property": ["r²SCAN DFPT Raman tensors and χ⁽²⁾ with their ground state (8 atoms, 4×4×4 k-mesh, 7×7×7 k-mesh for the density and further k-points of its own for the field's response): 14 min on 16 vCPUs (AMD EPYC)."]}}